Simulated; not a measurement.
{"formula": "Pd2Te", "space_group": "Pnma", "property": "relaxed structure and formation energy", "method": {"name": "r²SCAN", "program": "our DFT code", "known_error": "On compounds other than oxides and halides in our tests, it missed measured formation enthalpies by 0.06 eV per atom and volumes by 1.6% on average. Its competing phases and elements may have used any of our builds. Put on one zero, their energies agreed within 0.13 meV per atom in nine of ten, but about one magnetic run in fifty ended in another state."}, "notes": ["A learned potential took the relaxation's first steps, and DFT finished it. No distortion of lower symmetry was looked for, except any that an order of spins or orbitals brings, so the crystal may be unstable against one.", "The values with spin–orbit coupling rest on a further run, with no atom moved. All the others leave it out. In our tests on six compounds, our DFT code and VASP differed by 0.01 eV per atom on average in the coupling's effect on the formation energy.", "The hull is built from a list of measured and predicted phases of these elements, in the same method. Most of those were relaxed by a learned potential and then loosely by DFT, which in a few left the potential's cell as it was.", "In our tests the cohesive energies of 22 transition metals missed by 0.4 eV per atom on average, and a compound carries its elements' errors in proportion.", "The states at the Fermi level are averaged over about 0.1 eV.", "A label such as Pd1 counts that element's sites, in the structure's order.", "The formation energy is relative to fcc Pd (ferromagnetic in r²SCAN, unlike the real metal; the moments lower that metal by about 10 meV per Pd atom) and trigonal Te.", "Our list of phases has no other structure of this formula, so none was compared."], "structure": {"cell": {"a": 8.871, "b": 3.899, "c": 6.607}, "sites": [["Pd", "4c", 0.0752, 0.25, 0.1581], ["Pd", "4c", 0.3798, 0.25, 0.9908], ["Te", "4c", 0.1372, 0.25, 0.7632]], "relaxed_in": "r²SCAN", "before_relaxation": {"source": "a calculated one from the Alexandria database", "space_group": "Pnma", "cell": {"a": 8.945, "b": 3.895, "c": 6.684}, "sites": [["Pd", "4c", 0.0756, 0.25, 0.1561], ["Pd", "4c", 0.3803, 0.25, 0.99], ["Te", "4c", 0.1388, 0.25, 0.7627]]}}, "values": {"formation_energy_eV_per_atom": -0.314, "energy_above_hull_meV_per_atom": 30, "cohesive_energy_eV_per_atom": 3.8, "band_gap_eV": 0.0, "states_at_fermi_level_per_eV_per_atom": 0.49, "unenhanced_sommerfeld_coefficient_mJ_per_K2_per_mol_of_atoms": 1.15, "density_g_per_cm3": 9.89, "volume_Å3_per_atom": 19.04, "magnetic_order": "none", "formation_energy_with_spin_orbit_eV_per_atom": -0.3, "band_gap_with_spin_orbit_eV": 0.0, "states_at_fermi_level_with_spin_orbit_per_eV_per_atom": 0.49, "dimensions_of_bonding": 3, "is_polar": false, "nearest_neighbours_Å": {"Pd–Te": 2.63}, "neighbours": {"Pd1": "5 Te (1 at 2.67, 2 at 2.76 and 2 at 3.28 Å) and 6 Pd at 2.90 to 3.15 Å", "Pd2": "4 Te (1 at 2.63, 2 at 2.66 and 1 at 2.83 Å) and 6 Pd at 2.89 to 2.96 Å [PdTe₄ tetrahedron, angles 94 to 117°]", "Te": "9 Pd (7 at 2.63 to 2.83 and 2 at 3.28 Å)"}, "lowest_mixture_of_other_formulas": [{"formula": "Pd3Te2", "space_group": "R32", "share_of_atoms": 0.714, "formation_energy_eV_per_atom": -0.398, "structure_is_from": "OQMD"}, {"formula": "Pd5Te", "space_group": "C2/m", "share_of_atoms": 0.286, "formation_energy_eV_per_atom": -0.208, "structure_is_by_analogy": true}], "energy_above_that_mixture_meV_per_atom": 30}, "notes_on_the_results": {"notes": ["Through its 5 Te, Pd1 shares a face with 1 Pd, edges with 9 Pd, and corners with 19 Pd (Pd–Te–Pd 110 to 171°). Through its 4 Te, Pd2 shares a face with 1 Pd, edges with 5 Pd, and corners with 19 Pd (Pd–Te–Pd 94 to 179°).", "The relaxed crystal is itself among the listed phases, one from Alexandria.", "No lower state came from starting with parallel spins."]}, "run_times": {"relaxation_and_ground_state": ["The learned potential PET-MAD, first guess at the structure, which DFT may not use (12 atoms): 18 s on 4 vCPUs (AMD EPYC).", "Our DFT code, r²SCAN single point, 5 runs (12 atoms): from 8 s (144 k-points, light settings) to 38 s (144 k-points, spin-polarised, light settings) on 4 vCPUs, summing to 1.9 min.", "Our DFT code, r²SCAN relaxation (12 atoms, 168 k-points, 5 steps): 34 s on 4 vCPUs (Intel Xeon Platinum 8488C).", "Our DFT code, r²SCAN single point with band energies (12 atoms, 200 k-points, bands at 186 k-points): 25 s on 4 vCPUs (AMD EPYC 9R45).", "Our DFT code, r²SCAN single point with density of states (12 atoms, 108 k-points, 864-point k-mesh for the density of states): 29 s on 4 vCPUs (Intel Xeon 6975P-C).", "Our DFT code, r²SCAN+SOC single point with density of states (12 atoms, 108 k-points, 864-point k-mesh for the density of states): 4 s on one H100 GPU.", "Together these used 15 vCPU-minutes and 4 s of an H100."]}}